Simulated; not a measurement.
{"formula": "C22H28F2O9", "space_group": "C2", "property": "band gap", "method": {"name": "HSE06, without phonons or spin–orbit coupling, but for the values that name the coupling", "program": "dft", "known_error": "In our tests on crystals of molecules or rare-gas atoms, HSE06's gap was 2 to 4.6 eV narrower than our G₀W₀'s and 3.8 narrower than one measured band gap, though 0.3 above one edge of absorption."}, "notes": ["Coordinates of k are in the reciprocal axes of the conventional cell."], "values": {"band_gap_eV": 5.0, "gap_type": "direct", "valence_top_at": "zone-boundary point k = (1, 0, −0.5)", "conduction_bottom_at": "zone-boundary point k = (1, 0, −0.5)", "least_direct_gap_eV": 5.0, "band_gap_with_spin_orbit_eV": 5.0}, "structure": {"cell": {"a": 29.071, "b": 5.222, "c": 7.194, "beta": 95.2}, "sites": [["C", "4c", 0.0561, 0.0266, 0.7431], ["C", "4c", 0.0809, 1, 0.5659], ["C", "4c", 0.0965, 0.0697, 0.891], ["C", "4c", 0.1109, 0.8306, 1.0023], ["C", "4c", 0.1196, 0.197, 0.6033], ["C", "4c", 0.1574, 0.1755, 0.4768], ["C", "4c", 0.1592, 0.3526, 0.3325], ["C", "4c", 0.1893, 0.9749, 0.4923], ["C", "4c", 0.1924, 0.3348, 0.206], ["C", "4c", 0.2231, 0.9551, 0.368], ["C", "4c", 0.224, 0.1371, 0.2285], ["H", "4c", 0.0023, 0.1929, 0.3421], ["H", "4c", 0.0098, 0.418, 0.9014], ["H", "4c", 0.0358, 0.8564, 0.7713], ["H", "4c", 0.0509, 0.683, 0.0732], ["H", "4c", 0.0638, 0.9518, 0.2977], ["H", "4c", 0.0879, 0.2208, 0.9883], ["H", "4c", 0.0966, 0.8089, 0.5616], ["H", "4c", 0.1038, 0.3881, 0.5877], ["H", "4c", 0.1155, 0.6687, 0.9082], ["H", "4c", 0.1341, 0.5069, 0.3184], ["H", "4c", 0.1441, 0.8678, 0.0814], ["H", "4c", 0.1883, 0.8361, 0.6041], ["H", "4c", 0.1944, 0.4703, 0.0935], ["H", "4c", 0.2485, 0.8033, 0.3788], ["O", "2a", 0, 0.5335, 0], ["O", "4c", 0.0269, 0.2461, 0.7282], ["O", "4c", 0.0519, 0.0458, 0.4032], ["O", "4c", 0.0788, 0.7674, 0.1331], ["O", "4c", 0.1354, 0.1494, 0.7939], ["F", "4c", 0.2424, 0.6226, 0.8887]], "relaxed_in": "r²SCAN+rVV10", "starting_structure": "a measured one from the Crystallography Open Database"}, "ground_state": {"method": "r²SCAN+rVV10", "program": "dft", "energy_above_hull_meV_per_atom": 217, "band_gap_eV": 4.09, "magnetic_order": "none"}, "notes_on_the_results": {"notes": ["The conduction bands are as low at the zone-boundary point k = (1, 0, 0), to within 0.01 eV.", "Spin–orbit coupling doesn't change the gap in r²SCAN on this structure, and so is taken not to change HSE06's."]}, "run_times": {"this_property": ["HSE06 single point with band energies (61 atoms, 15 k-points, bands at 6 k-points): 47 s on 16 vCPUs (Intel Xeon).", "r²SCAN single point, 2 runs (61 atoms): 12 s (25 k-points) and 16 s (80 k-points) on 16 vCPUs (Intel Xeon).", "r²SCAN single point with band energies, 2 runs (61 atoms, 25 k-points): 19 s (bands at 51 k-points) and 24 s (bands at 28 k-points) on 16 vCPUs.", "r²SCAN+SOC single point with band energies (61 atoms, 25 k-points, with a search for the band edges over many further k-points): 2.4 min on 16 vCPUs (Intel Xeon).", "Together these used 70 vCPU-minutes.", "Of these, the runs added for a study of the band edges with spin–orbit coupling (methods run: r²SCAN, r²SCAN+SOC) used 58 vCPU-minutes.", "A calculation may also rest on runs that weren't added for it."]}}